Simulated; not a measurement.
{"material": "amorphous Al₇₂Si₂₈ oxide", "family": "silicate glasses and oxynitrides", "design": {"base": "Al", "second": "Si", "second_percent": 28, "third": null, "third_percent": 0, "fourth": null, "fourth_percent": 0, "nitrogen": 0}, "nominal_atomic_percent": {"Al": 27.27, "O": 62.12, "Si": 10.61}, "method": "One cell of this glass, which learned potentials quenched from the melt and DFT then relaxed. One cell's values scatter about the glass's. Springs kept the hot anions from pairing. So fast a quench leaves more disorder than a real glass has, and the composition may really crystallise or unmix. VASP then calculated the cells in r²SCAN+rVV10 at one k-point, without spin. A cell counts as relaxed if no force is over 0.15 eV/Å. A learned potential proposes how the ions follow a strain or a field, and directions in which it slides are pinned. That can leave one cell's modulus a fifth too high. The moduli are Voigt's averages, an upper bound. Neighbours are counted within 1.32 times the cation's usual distance to its three nearest anions, and their means are over the cations. The mean bond length averages each kind of bond's median. The formation energy is from the elements' crystals and molecules, whose runs had their own cutoff and k-meshes, with no correction. The electrons' responses are plain r²SCAN's. The spectrum is of independent electrons on a finer mesh, with the empty bands raised by HSE06's shift. Tauc's line is fitted where α is 30,000 to 200,000 per cm, and no gap is given where it ends well below the cells' lowest transitions. The index is at 633 nm, from ε∞ in a finite field, with that spectrum's dispersion.", "check_against_measurements": {"summary": "Against measurements on dense films and bulk glasses of oxides and oxynitrides, this method's mean error, and its root-mean-square error in a change, were: density 1% low and 5% (45 cases); Young's modulus 18% low and 21% (29 cases); index 1% high and 3% (34 cases); dielectric constant κ 3% low and 37% (76 cases); Tauc gap 13% low and 23% (31 cases, and 1 with no value). Over amorphous materials of all sorts, they were 1% high and 2% for 50 bond lengths, and 1% high and 13% for 53 coordination numbers. No formation energy or thermal conductivity was compared.", "properties": {"density": {"bar": "met", "least_change_taken_as_resolved": "12%"}, "Young's modulus": {"bar": "missed, with an error in a change of 21% (23% among films), against a bar of 11% and 64% for predicting no change", "least_change_taken_as_resolved": "26%"}, "refractive index": {"bar": "missed, with an error in a change of 4.1% among films, against a bar of 3.5% and 19% for predicting no change", "least_change_taken_as_resolved": "7%"}, "dielectric constant κ": {"bar": "missed, with an error in a change of 37% (45% among films), against a bar of 15% and 90% for predicting no change", "least_change_taken_as_resolved": "57%"}, "Tauc gap": {"bar": "missed, with an error in a change of 23%, against a bar of 9% and 39% for predicting no change", "least_change_taken_as_resolved": "26%"}, "mean bond length": {"bar": "missed, with an error in a change of 2.7% among films, against a bar of 2% and 22% for predicting no change", "least_change_taken_as_resolved": "4%"}, "mean coordination number": {"bar": "missed, with an error in a change of 13% (15% among films), against a bar of 10% and 69% for predicting no change", "least_change_taken_as_resolved": "17%"}}}, "atoms_in_the_cell": {"Al": 28, "O": 64, "Si": 11}, "density_g_per_cm3": 2.931, "mean_coordination": 4.385, "mean_bond_length_angstrom": 1.763, "formation_energy_ev_per_atom": -3.09, "static_dielectric_constant": 7.435, "refractive_index": 1.628, "tauc_gap_ev": 5.829, "electronic_dielectric_constant": 2.614, "hse06_gap_between_levels_at_gamma_ev": 5.379, "failures": ["It gave no elastic constants. They came out unstable, which this method's noise can cause."], "structure_from_the_learned_potential": {"cubic_cell_side_angstrom": 10.584, "positions_angstrom": {"Al": [[7.489, 9.935, 2.584], [0.141, 6.072, 8.424], [6.241, 2.609, 9.431], [5.411, 1.87, 1.382], [10.012, 7.926, 2.169], [2.484, 7.577, 6.139], [7.708, 1.736, 3.581], [5.164, 8.376, 4.548], [8.851, 5.105, 3.215], [9.569, 8.392, 9.88], [2.842, 6.712, 8.876], [9.388, 3.639, 7.891], [7.508, 6.922, 1.151], [1.42, 5.033, 6.093], [0.086, 0.369, 2.164], [5.237, 3.063, 4.685], [4.026, 0.004, 10.313], [8.045, 6.368, 8.576], [2.957, 1.18, 8.242], [2.403, 6.76, 3.456], [5.132, 0.361, 4.828], [8.016, 7.165, 4.778], [2.815, 3.638, 9.891], [1.744, 7.869, 0.475], [7.634, 0.087, 8.324], [4.813, 9.136, 7.623], [4.282, 4.185, 7.684], [2.512, 2.552, 5.804]], "O": [[5.733, 6.798, 1.507], [8.941, 8.503, 5.336], [5.146, 9.009, 0.008], [8.007, 3.346, 2.949], [9.509, 7.44, 8.397], [3.371, 5.076, 8.957], [8.314, 9.642, 9.687], [7.525, 1.682, 8.84], [4.107, 1.967, 5.48], [3.799, 3.502, 0.745], [5.102, 9.555, 5.973], [2.144, 3.021, 2.733], [10.313, 0.132, 5.941], [6.335, 9.359, 8.534], [8.019, 5.22, 1.527], [8.169, 3.52, 6.67], [9.48, 9.632, 2.324], [5.785, 4.361, 5.676], [1.918, 1.186, 6.814], [3.743, 8.558, 2.211], [6.344, 7.182, 4.605], [3.234, 5.411, 2.71], [3.99, 10.428, 8.431], [3.805, 7.689, 7.674], [1.157, 3.553, 10.417], [3.026, 4.206, 6.339], [0.144, 4.649, 7.239], [1.657, 10.269, 2.344], [10.467, 4.511, 3.079], [2.362, 1.093, 9.88], [6.566, 3.186, 0.597], [7.114, 7.222, 9.858], [5.827, 3.938, 8.411], [9.104, 5.035, 9.016], [1.199, 6.776, 9.73], [8.848, 6.972, 3.141], [0.724, 10.233, 8.483], [1.103, 3.308, 5.041], [3.606, 10.515, 4.056], [0.196, 0.96, 0.374], [10.158, 2.337, 8.751], [7.235, 8.821, 1.19], [1.685, 6.483, 7.359], [9.265, 7.328, 0.671], [1.194, 7.46, 2.184], [3.468, 2.771, 8.424], [6.973, 1.041, 2.085], [6.037, 9.692, 3.646], [7.294, 6.106, 7.056], [1.485, 6.34, 4.913], [6.35, 1.725, 4.656], [2.564, 9.443, 10.485], [3.527, 7.631, 4.642], [4.095, 0.519, 1.55], [3.4, 7.09, 0.123], [4.796, 3.134, 2.94], [8.409, 0.237, 4.127], [5.225, 1.36, 10.231], [7.864, 10.523, 6.662], [8.218, 5.344, 4.863], [10.422, 1.826, 3.104], [0.345, 9.103, 0.103], [9.244, 2.997, 0.617], [1.781, 9.136, 6.313]], "Si": [[1.238, 10.422, 10.069], [3.445, 3.892, 2.271], [4.582, 7.767, 1.02], [6.803, 8.871, 10.097], [8.866, 10.085, 5.529], [0.979, 10.363, 6.863], [7.299, 4.757, 6.15], [3.233, 10.151, 2.574], [10.511, 2.526, 10.294], [7.944, 3.617, 1.291], [0.68, 3.173, 3.433]]}}, "structure_relaxed_by_dft": {"cubic_cell_side_angstrom": 10.576, "positions_angstrom": {"Al": [[7.48, 9.938, 2.578], [0.148, 6.056, 8.425], [6.244, 2.598, 9.42], [5.394, 1.874, 1.377], [10.004, 7.934, 2.155], [2.482, 7.565, 6.134], [7.695, 1.746, 3.579], [5.159, 8.371, 4.549], [8.842, 5.105, 3.204], [9.578, 8.383, 9.86], [2.843, 6.712, 8.87], [9.385, 3.623, 7.881], [7.519, 6.924, 1.17], [1.417, 5.033, 6.09], [0.078, 0.377, 2.168], [5.226, 3.064, 4.683], [4.035, 10.568, 10.307], [8.035, 6.348, 8.585], [2.951, 1.171, 8.242], [2.399, 6.76, 3.456], [5.127, 0.365, 4.828], [8.005, 7.172, 4.75], [2.808, 3.635, 9.88], [1.753, 7.859, 0.483], [7.635, 0.083, 8.32], [4.812, 9.127, 7.616], [4.271, 4.185, 7.685], [2.51, 2.555, 5.823]], "O": [[5.744, 6.802, 1.526], [8.948, 8.498, 5.302], [5.144, 9.0, 0.017], [7.999, 3.355, 2.947], [9.502, 7.415, 8.392], [3.372, 5.075, 8.96], [8.32, 9.626, 9.668], [7.54, 1.68, 8.837], [4.103, 1.969, 5.491], [3.796, 3.488, 0.738], [5.096, 9.553, 5.968], [2.143, 3.024, 2.733], [10.299, 0.137, 5.939], [6.327, 9.36, 8.535], [8.02, 5.217, 1.511], [8.181, 3.514, 6.643], [9.465, 9.632, 2.323], [5.798, 4.363, 5.648], [1.916, 1.175, 6.813], [3.723, 8.554, 2.209], [6.33, 7.172, 4.636], [3.233, 5.416, 2.699], [3.982, 10.412, 8.425], [3.807, 7.679, 7.665], [1.153, 3.559, 10.408], [3.031, 4.22, 6.33], [0.148, 4.639, 7.241], [1.65, 10.272, 2.341], [10.465, 4.525, 3.084], [2.369, 1.089, 9.887], [6.555, 3.185, 0.588], [7.108, 7.208, 9.856], [5.819, 3.914, 8.394], [9.091, 5.008, 9.017], [1.2, 6.772, 9.728], [8.797, 6.981, 3.096], [0.714, 10.216, 8.484], [1.106, 3.307, 5.047], [3.6, 10.521, 4.057], [0.198, 0.963, 0.381], [10.166, 2.322, 8.736], [7.24, 8.829, 1.187], [1.689, 6.473, 7.36], [9.264, 7.325, 0.658], [1.188, 7.454, 2.191], [3.436, 2.772, 8.403], [6.962, 1.051, 2.083], [6.03, 9.68, 3.64], [7.283, 6.088, 7.07], [1.483, 6.339, 4.912], [6.336, 1.723, 4.65], [2.568, 9.428, 10.474], [3.523, 7.631, 4.639], [4.095, 0.514, 1.545], [3.405, 7.078, 0.124], [4.79, 3.124, 2.934], [8.399, 0.25, 4.122], [5.225, 1.353, 10.214], [7.848, 10.493, 6.657], [8.232, 5.361, 4.859], [10.413, 1.834, 3.103], [0.348, 9.094, 0.119], [9.232, 2.984, 0.61], [1.772, 9.122, 6.31]], "Si": [[1.238, 10.413, 10.073], [3.444, 3.892, 2.264], [4.581, 7.756, 1.03], [6.802, 8.857, 10.092], [8.856, 10.082, 5.516], [0.973, 10.354, 6.86], [7.304, 4.759, 6.138], [3.227, 10.15, 2.575], [10.503, 2.523, 10.285], [7.936, 3.614, 1.283], [0.68, 3.18, 3.438]]}}, "run_times": ["melt and quench on the learned potential PET-MAD-S 1.6 (with VASP's single points, to correct its pressure), 6 runs (100 to 103 atoms): 3,840 to 7,487 s each on 4 vCPUs (AMD EPYC, Intel Xeon).", "r²SCAN+rVV10 relaxation in VASP, 6 runs (100 to 103 atoms): 151 to 391 s each on 16 vCPUs (AMD EPYC, Intel Xeon).", "r²SCAN response to a field in VASP, 4 runs (103 atoms): 762 to 885 s each on 16 vCPUs (AMD EPYC).", "r²SCAN+rVV10 force constants in VASP, 4 runs (103 atoms): 312 to 561 s each on 16 vCPUs (AMD EPYC, Intel Xeon).", "r²SCAN+rVV10 elastic constants in VASP, with no result: 864 s on 16 vCPUs (AMD EPYC).", "HSE06 levels in VASP, 4 runs (103 atoms): 114 to 508 s each on 16 vCPUs (AMD EPYC).", "r²SCAN optical spectrum in VASP, 4 runs (103 atoms): 304 to 614 s each on 16 vCPUs (AMD EPYC, Intel Xeon).", "r²SCAN+rVV10 elastic constants in VASP, 5 runs (100 to 103 atoms): 662 to 899 s each on 16 vCPUs (AMD EPYC, Intel Xeon)."]}